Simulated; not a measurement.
{"formula": "KNi2Se2", "space_group": "I4/mmm", "property": "magnetocrystalline anisotropy and orbital moments", "method": {"name": "r²SCAN with spin–orbit coupling, in the projected form, by second variation, summed by tetrahedra", "program": "dft", "known_error": "On 20 ferromagnetic metals in our tests, given their measured structures and orders, it had the measured easy direction for 16 and the anisotropy constant within a factor of two for 10, but another order can reverse its sign. r²SCAN has no unique form for spins that can tilt. On 60 random magnets with small cells, in the DFT code but with smearing, older PAW data and coarser k-meshes, the spin–orbit part in its multicollinear form, which we trust less, differed from the projected form's by a median of 21%, and had the other sign for 6. In the projected form, second variation came within 10% of self-consistent runs for 56 of the 58 of those that had both."}, "notes": ["The anisotropy field is 2K/M, the magnetic hardness is √(K/μ₀M²), and the bound on the energy product is for a coercivity as large as that field.", "The anisotropy is for 0 K, and includes the dipolar energy. We haven't tested the orbital moments against measurements.", "The remaining notes are on the crystal's structure and ground state.", "r²SCAN can give a metal moments that are too large, or that the real one lacks, and can choose the wrong order."], "structure": {"cell": {"a": 3.818, "c": 13.838}, "sites": [["K", "2a", 0, 0, 0], ["Ni", "4d", 0, 0.5, 0.25], ["Se", "4e", 0, 0, 0.3542]], "relaxed_in": "r²SCAN", "starting_structure": "a measured one from the Crystallography Open Database"}, "values": {"anisotropy_constant_MJ_per_m3": 0.91, "anisotropy_energy_meV_per_magnetic_atom": 0.29, "easy_axis": "c", "direction_is_clear_of_the_k_point_error": true, "anisotropy_field_T": 8.4, "magnetic_hardness_parameter": 3.94, "bound_on_the_energy_product_kJ_per_m3": 15, "spin_magnetisation_T": 0.27, "orbital_moments_μB": {"spins along c": {"Ni": 0.091, "Se": -0.003}, "spins along a": {"Ni": 0.055, "Se": 0.004}}}, "ground_state": {"method": "r²SCAN", "program": "dft", "energy_above_hull_meV_per_atom": 39, "magnetic_order": "ferromagnetic"}, "notes_on_the_results": {"notes": ["Spin–orbit coupling is added to the collinear state by second variation. In r²SCAN the spin moments within atomic spheres are Ni 0.96, Se 0.15 μB.", "The easy axis is c. Spins at right angles to it, along a, cost 0.286 meV per magnetic atom more, so K = 0.91 MJ/m³, to within about 0.01 from the k-points and how they are summed.", "In meV per magnetic atom, the energy along a less that along c is made of +0.300 from spin–orbit coupling in second variation with smearing, −0.005 from removing the smearing and −0.009 from the dipolar fields between the atoms (without a sample's shape). Half the change in each element's spin–orbit energy is K +0.000, Ni +0.145, Se +0.158. That splits what two elements cause together equally between them, and would add up to the first part if second order were exact.", "Orbital moments are means over a site's atoms, projected on orthogonalised (Löwdin) atomic orbitals, in second variation, and positive where parallel to the atom's spin.", "The dipolar part is summed over the spin density of the run without spin–orbit coupling. It leaves out each atom's field on itself, taking an atom to be all the points that lie nearest to it. With touching spheres as the atoms, it would be −0.008 meV per magnetic atom, in place of −0.009.", "In its projected form, r²SCAN sees the spin density only along the direction that is being tested, so a tilt of the spins away from that direction has no exchange field.", "The finest k-mesh has 4,096 points. The directions' energies are summed on it by tetrahedra, which have no smearing but converge more slowly with the k-mesh. The density, the spin and orbital moments and the elements' shares have a Gaussian smearing of 0.1 eV. The PAW data and the cutoff, of 528 eV, are the defaults of the DFT code."]}, "run_times": {"this_property": ["r²SCAN single point (5 atoms, 512 k-points, spin-polarised): 27 s on 4 vCPUs (Intel Xeon).", "NumPy and SciPy, dipolar sum over the spin density: 5 s on 4 vCPUs (Intel Xeon).", "r²SCAN single point with force-theorem magnetic anisotropy, continued from the converged state, 2 runs (5 atoms, 512 k-points, spin-polarised): 60 s and 2.9 min (4,096-point k-mesh for the non-self-consistent bands) on 4 vCPUs (Intel Xeon).", "Together these used 18 vCPU-minutes."]}}